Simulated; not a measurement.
{"formula": "MgHf5N6", "space_group": "C2/m", "property": "surface energy and work function", "of": {"face": "(1 0 -1)", "termination": "MgHf5N6, with MgHf5N6 at 2.25 Å beneath it as cut"}, "method": {"name": "r²SCAN on a slab", "program": "dft", "known_error": "In our r²SCAN tests, work functions were 0.2 eV too low on average and up to 0.7 (37 faces of 16 crystals), and five elements' mean surface energies within 21% of measurement; compounds' are untested."}, "notes": ["The surface stress is rough: in our test on one face of a metal, it went from 0.8 to 1.9 N/m with the mesh and the thickness.", "The cut breaks 26.4 Hf–Hf (3.16 to 3.22 Å), 16.5 Hf–N (2.24 to 2.29 Å) and 3.3 Mg–N (2.21 Å) bonds per nm², for the two new faces together.", "The slab is bare and stoichiometric. A learned potential (PET-OMat) chose its cut and starting positions, from which r²SCAN relaxed it. A reconstruction may have been missed, and no other thickness was tried.", "The values leave out spin–orbit coupling."], "structure": {"cell": {"a": 5.507, "b": 9.549, "c": 5.511, "beta": 109.57}, "sites": [["Mg", "2a", 0, 0, 0], ["Hf", "2d", 0, 0.5, 0.5], ["Hf", "4g", 0, 0.3342, 0], ["Hf", "4h", 0, 0.1628, 0.5], ["N", "4i", 0.2468, 0, 0.7559], ["N", "8j", 0.2481, 0.1651, 0.2501]], "relaxed_in": "r²SCAN", "starting_structure": "a calculated one from the Alexandria database", "slab": {"atoms": 60, "thickness_A": 11.3, "surface_cell": {"a": 6.35, "b": 9.55, "gamma": 90.0}}}, "values": {"surface_energy_J_per_m2": 1.64, "work_function_eV": 1.83, "tensile_surface_stress_averaged_over_directions_N_per_m": 3.4, "outer_atoms_move_out_from_slab_middle_A": {"N": 0.02, "Hf": -0.11, "Mg": 0.0}}, "ground_state": {"method": "r²SCAN", "program": "dft", "energy_above_hull_meV_per_atom": 22, "magnetic_order": "none"}, "run_times": {"this_property": ["The learned potential PET-OMat, first guess at the structure, which DFT may not use (12 atoms): 11 s on 4 vCPUs (AMD EPYC).", "The learned potential PET-OMat, screening and relaxations of candidate slabs, 3 runs (at most 112 atoms): from 28 s (1 face) to 4.1 min (17 faces) on 16 vCPUs, summing to 6.3 min.", "r²SCAN relaxation in a fixed cell, 3 runs (cell with vacuum): from 76 s (60 atoms, 24 k-points, 7 steps) to 88 s (48 atoms, 28 k-points, 7 steps) on 16 vCPUs (AMD EPYC), summing to 4.1 min.", "r²SCAN single point, 4 runs: from 70 s (24 atoms, 780 k-points) to 4.2 min (12 atoms, 1,566 k-points) on 16 vCPUs, summing to 9.2 min.", "r²SCAN single point, 2 runs: 3.9 min (12 atoms, 1,392 k-points) and 10 min (60 atoms, 54 k-points, cell with vacuum) on 4 vCPUs (Intel Xeon Platinum 8259CL).", "Together these used 6.2 vCPU-hours.", "These runs were for 3 cuts of its faces together."]}}